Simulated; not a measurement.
{"formula": "VCoRuZn", "space_group": "F-43m", "property": "plasma frequency and Fermi velocity", "method": {"name": "r²SCAN", "program": "The DFT code and BoltzTraP2 26.3.1", "known_error": "In our tests on 28 metals, its plasma frequencies missed the measured ones by 13% in the median and were mostly too high, most of all in the magnets Fe and FeSn, at 1.7 and 2.6 times the measured."}, "notes": ["BoltzTraP2 interpolated the bands from 468 irreducible k-points. The sums over the Fermi surface are at 300 K, without spin–orbit coupling. The plasma frequency is Drude's, unscreened. All electrons are taken to have one mean free path λ, which isn't calculated. Correlations that make electrons heavier are left out.", "These are the figures of the magnetic order that is given, and can change much with that order.", "The remaining notes are on the crystal's structure and ground state.", "r²SCAN puts the magnetic metals Cr, Fe and Co too low in energy beside many of their compounds, so one that has been made can seem unstable, most of all where that element is among its competing phases.", "r²SCAN can give a metal moments that are too large, or that the real one lacks, and can choose the wrong order."], "values": {"plasma_frequency_eV": 1.89, "rms_fermi_velocity_1e5_m_per_s": 3.25, "resistivity_times_mean_free_path_1e-16_ohm_m2": 47.1}, "structure": {"cell": {"a": 5.833}, "sites": [["V", "4a", 0, 0, 0], ["Co", "4c", 0.25, 0.25, 0.25], ["Ru", "4d", 0.75, 0.75, 0.75], ["Zn", "4b", 0.5, 0.5, 0.5]], "relaxed_in": "r²SCAN", "starting_structure": "a calculated one from the Open Quantum Materials Database"}, "ground_state": {"method": "r²SCAN", "program": "dft", "energy_above_hull_meV_per_atom": 38, "magnetic_order": "antiferromagnetic"}, "notes_on_the_results": {"notes": ["On their own k-mesh, these sums have 0.16 states per eV and atom at the Fermi level."]}, "run_times": {"this_property": ["r²SCAN single point with band energies, 5 runs (8 atoms, 2,048 k-points, spin-polarised): from 24 s (bands at 84 k-points) to 55 s (bands at 468 k-points) on 16 vCPUs, summing to 3.2 min.", "BoltzTraP2, band interpolation and Boltzmann transport, 3 runs (8 atoms, 18 bands): from 7 s (189 irreducible k-points) to 11 s (468 irreducible k-points) on 4 vCPUs (AMD EPYC), summing to 26 s.", "Together these used 54 vCPU-minutes."]}}